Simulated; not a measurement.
{"formula": "Na5OsO6", "space_group": "C2/m", "property": "orbital make-up of the electronic states", "method": {"name": "r²SCAN, with Löwdin's projections of the states", "program": "our DFT code", "known_error": "In our tests on 61 crystals, our DFT code and VASP agreed within 0.05 eV on a centre and 1 point on a share nine times in ten, but another choice of orbitals often changes a share by 10 to 60% of itself, and typically moves a centre by 0.1 eV, or by 0.3 for an early metal's d and 0.7 for a metal's p."}, "notes": ["Our DFT code projects the states on free atoms' orbitals, made orthogonal by Löwdin's method, and our own script averages over energy, so counts and shares are approximate.", "A shell's centre is the mean energy of the middle 80% of its filled states, over all its element's atoms, and its marks are the means around their 10% and 90% points. Its count includes its share of the bonds, so a formally empty shell has one too.", "What a shell has below the lowest energy that is counted, as in the 2s bands of N, O and F, is left out, so its count can be short.", "Energies are from the valence-band top, and states are counted down to −12 eV. A shell may have gaps between its marks, so its centre is a mean and needn't be a level. Weight in a distant band can pull a mark far out, and the centre too.", "The shares of the highest filled and the lowest empty state are means over any states that are degenerate with them. Those within 0.3 eV can differ, since a flatter band nearby can outweigh that state.", "The rest of the states lies in shells that aren't named, such as most elements' outer s, or in no orbital, as between the atoms. Most metals' empty p shells aren't projected on, so their neighbours' counts and shares take in part of that weight.", "These states are calculated without spin–orbit coupling, which would split Os 5d.", "The remaining notes are on the crystal's structure and ground state.", "The magnetic orders were compared without spin–orbit coupling, which is strong on Os, and can change which is lowest.", "r²SCAN can choose the wrong magnetic order, or give one to a crystal that really has none."], "caution": "The crystal's structure or ground state is in some doubt; see the notes after the results.", "structure": {"cell": {"a": 5.637, "b": 9.681, "c": 5.546, "beta": 110.55}, "sites": [["Na", "2a", 0, 0, 0], ["Na", "4g", 0, 0.3234, 0], ["Na", "4h", 0, 0.1676, 0.5], ["Os", "2d", 0, 0.5, 0.5], ["O", "4i", 0.2998, 0, 0.7033], ["O", "8j", 0.2116, 0.3595, 0.717]], "relaxed_in": "r²SCAN", "starting_structure": "a calculated one from the Materials Project"}, "values": {"filled_shells": {"Os 5d": {"electrons_per_atom": 4.8, "centre_eV": -6.25, "lower_mark_eV": -6.8, "upper_mark_eV": -2.9}, "O 2p": {"electrons_per_atom": 5.0, "centre_eV": -3.24, "lower_mark_eV": -6.3, "upper_mark_eV": -1.7}}, "shares_within_0.3_eV_of_the_valence_band_top_percent": {"O 2p": 51, "Os 5d": 43, "the rest": 6}, "shares_within_0.3_eV_of_the_conduction_band_bottom_percent": {"O 2p": 48, "Os 5d": 46, "the rest": 6}, "shares_of_the_highest_filled_state_percent": {"O 2p": 54, "Os 5d": 41, "the rest": 5}, "shares_of_the_lowest_empty_state_percent": {"Os 5d": 48, "O 2p": 45, "the rest": 7}}, "ground_state": {"method": "r²SCAN", "program": "our DFT code", "energy_above_hull_meV_per_atom": 0, "magnetic_order": "antiferromagnetic"}, "notes_on_the_results": {"notes": ["The remaining notes are on the crystal's structure and ground state.", "Without a U, the gap in r²SCAN of a compound with moments on an open d shell can be several times too narrow."]}, "run_times": {"this_property": ["Our DFT code, r²SCAN single point with density of states (24 atoms, 108 k-points, 864-point k-mesh for the density of states, spin-polarised): 96 s on 16 vCPUs (AMD EPYC)."]}}